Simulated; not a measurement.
{"property": "core-level binding energies and their shifts (XPS)", "surface": "bare Si(100), with buckled dimers (p(2×2))", "species": "MeOH (methanol), adsorbed whole. Its O is bonded to 1 Si of the surface.", "structure_from": "r²SCAN+rVV10 in our DFT code relaxed it, after a search with a learned potential. It's the lowest structure found in which the adsorbate stays whole, and its reactions, which may lead lower, weren't searched for. In that functional it lies at -1.21 eV from the clean slab and the free adsorbate.", "series": ["Core levels after adsorption of water and the alcohols, ROH, on bare Si(100), with buckled dimers (p(2×2)), changing the group R", "Core levels after adsorption of MeOH on the bare (100) faces of group IV, changing the crystal", "Core levels after adsorption of MeOH on Si(100), changing how the surface is ended"], "slab": "The slab was cut from the bulk crystal, with 7 atomic layers and an H-capped back. The lowest 2 layers and their H are held. Here its cell has 56 Si, 20 H, C and O in all, on 1.18 nm², which makes 0.85 of the added species per nm². The p(2×2) buckling stands in for the real face's closely related c(4×2).", "definition": "A binding energy is the energy that takes one electron out of that atom's core shell, with the other electrons relaxed and the nuclei held, as in the main line of an X-ray photoelectron spectrum (XPS). It counts from the clean face's vacuum level, with the substrate's own lines held where they are on the clean face, as spectra are aligned in practice. A measured spectrum counts from the sample's Fermi level, and so lies several eV lower, so it's the distances between the lines here, the substrate's included, that compare with one. A shift is this line less the other, so that a positive one is a higher binding energy. Its initial-state part is the change in the depth of the shell's Kohn–Sham level without a hole, and its final-state part is the rest, which is negative where the hole is better screened. Satellites, multiplets and vibrations are left out.", "method": "Plane-wave PAW DFT in VASP 6.6.1, in r²SCAN, HSE06 and PBEsol, all on that one structure, with a cutoff of 450 eV, real-space projectors, Gaussian smearing of 0.05 eV, a shifted 2×2 mesh, and the Coulomb kernel cut off across the vacuum. The PAW files are Si_GW, H, C and O. Each energy is the difference of two self-consistent total energies, with and without the hole (ΔSCF). The hole is spherical and has no spin, and the rest of the core is frozen. The runs have no spin. The electron leaves the slab. Our own classical correction turns the thin slab, with a hole in every cell, into a thick solid with one hole. It treats the hole as a charge in a layered dielectric (after Komsa and Pasquarello, Phys. Rev. Lett. 110, 095505, 2013), whose permittivity is the slab's own answer to a field in r²SCAN. With a hole the bands' fillings are held, with few or no empty bands, so VASP's warnings of too few bands and of their order are expected. The energy is minimised until a step gains under 3 meV, or for at most 16 steps (twice, if those still gain over 30), in PBEsol from the ground state's orbitals, and then in each other functional from the last one's. That aims at the state which grows out of the ground state, though where the hole pulls an empty level down, electrons can drift into it. HSE06 took one point of that mesh, plus r²SCAN's change from there to the whole mesh. Charges are Bader's, from critic2, and count the hole's own. They're only a rough guide to a shift, since a hole makes its atom's basin swell, and the border between two atoms of one element moves easily. So a species' gain of Bader electrons overstates what the hole draws from the slab, most of all where its atom is bonded to the surface. A bond here is a distance within about 0.4 Å of the sum of two covalent radii.", "scale": "The calculation gives only differences, so each functional is made to match one measured line of each element, which no shift depends on: O 1s at 539.9 eV in H2O gas (as given by Ozaki et al., 2016); C 1s at 290.84 eV in CH4 gas (as given by Wang and Chong, 2025); Si 2p3/2 at 107.1 eV in SiH4 gas (our estimate from the 107.3 eV that Ozaki et al., 2016 give for Si 2p, which we take for the doublet's centre).", "known_errors": "Our lab check was on bare and ended faces of Si, Ge, diamond and SiC, small organic molecules on Si and Ge, and bare III–V faces. r²SCAN missed 31 measured shifts between two lines of one element in one sample by 0.12 eV on average, or 25% of their mean size (HSE06 by 0.12 eV and PBEsol by 0.14 eV), and by 0.6 at most, and had the right sign in 24 of the 25 of 0.2 eV or more. It missed 6 distances between lines of unlike elements by 0.17 eV on average, or 0.06% (HSE06 by 0.16 eV and PBEsol by 0.24 eV), and by 0.3 at most. In a change of those from one species or surface to another it missed by 0.23 eV, or 25% of the changes' mean size. That met our own marks. On the molecules by which we chose the PAW files, r²SCAN's shifts differed on average from those of all-electron PySCF, whose whole core relaxes, by 0.03 eV for O (2%; 8 molecules; 0.05 eV in the final-state part alone), 0.05 eV for C (1%; 10 molecules; 0.03 eV in the final-state part alone) and 0.18 eV for Si (7%; 6 molecules; 0.11 eV in the final-state part alone). In tests on a few insulators and semiconductors, a line moved by 0.03 eV on average and 0.16 at most with the holes twice as far apart, at the same coverage (21 holes, in PBEsol); by 0.03 eV on average and 0.10 at most with a thicker slab (9 holes, in PBEsol); by 0.01 eV on average and 0.08 at most with a finer k-mesh (15 holes, in PBEsol); by 0.03 eV on average and 0.13 at most with a cutoff of 600 eV and exact projectors (9 holes, in r²SCAN). No shift of a surface species from a free molecule was checked against measurements, and such a one also has the error of the face's vacuum level. The lines are for this coverage, and include the field of the species in the other cells. In three PBEsol tests outside metals, a quarter of the coverage moved a line by 0.14 to 0.37 eV, or 14 to 27% of the species' change to the vacuum level. A line also depends on its structure: bonds 0.02 Å shorter moved one molecule's Hf 4f by 0.22 eV.", "substrate": {"about": "Its own lines are of a hole on one atom near the clean slab's middle, which is only 4 Å under its outermost atoms, moved by their initial-state shifts to the mean of that element's atoms there.", "binding_energy_eV": {"Si 2p3/2": {"r²SCAN": 104.24, "HSE06": 104.29, "PBEsol": 104.34}}, "standard_deviation_of_those_atoms'_levels_in_r²SCAN_eV": {"Si": 0.17}, "electronic_permittivity_in_the_slab's_middle_in_r²SCAN": 12.7, "change_of_the_vacuum_level_from_the_clean_face's_in_r²SCAN_eV": -0.79}, "lines": [{"line": "O 1s", "atom": "O1", "which_is": "O in MeOH, bonded to H and C, and to Si of the surface", "atoms_like_it_with_itself": 1, "bond_lengths_ang": {"H": [0.97], "C": [1.47], "surface Si": [1.9]}, "height_over_the_clean_face's_outermost_heavy_atom_ang": 1.3, "binding_energy_eV": {"r²SCAN": 540.05, "HSE06": 540.04, "PBEsol": 539.92}, "shifts": [{"from": "free MeOH's O bonded to H and C", "eV": {"r²SCAN": 0.95, "HSE06": 0.95, "PBEsol": 0.74}, "initial-state_part_in_r²SCAN_eV": 3.99, "final-state_part_in_r²SCAN_eV": -3.04}], "in_r²SCAN": {"bader_charge_without_and_with_the_hole_e": [-1.36, -0.88], "species'_gain_of_bader_electrons_with_the_hole": 0.31, "correction_for_the_hole's_images_already_included_eV": 2.47}}, {"line": "C 1s", "atom": "C2", "which_is": "C in MeOH, bonded to 3 H and O", "atoms_like_it_with_itself": 1, "bond_lengths_ang": {"H": [1.09, 1.09, 1.09], "O": [1.47]}, "height_over_the_clean_face's_outermost_heavy_atom_ang": 1.5, "doubt": "Its energy was slow to settle, probably as electrons drifted into a level that the hole pulls down. So every functional's value may include some or all of that transfer, and a measured line may be split, or lie higher. ", "binding_energy_eV": {"r²SCAN": 292.3, "HSE06": 292.39, "PBEsol": 292.08}, "shifts": [{"from": "free MeOH's C bonded to 3 H and O", "eV": {"r²SCAN": -0.21, "HSE06": -0.14, "PBEsol": -0.4}, "initial-state_part_in_r²SCAN_eV": 2.21, "final-state_part_in_r²SCAN_eV": -2.42}], "in_r²SCAN": {"bader_charge_without_and_with_the_hole_e": [0.35, -0.68], "species'_gain_of_bader_electrons_with_the_hole": 0.3, "correction_for_the_hole's_images_already_included_eV": 2.58}}, {"line": "Si 2p3/2", "atom": "Si3", "which_is": "surface Si bonded to 3 Si, and to O of the species", "atoms_like_it_with_itself": 1, "bond_lengths_ang": {"Si": [2.35, 2.36, 2.39], "species O": [1.9]}, "height_over_the_clean_face's_outermost_heavy_atom_ang": -0.5, "binding_energy_eV": {"r²SCAN": 105.22, "HSE06": 105.3, "PBEsol": 105.24}, "shifts": [{"from": "the substrate's own line", "eV": {"r²SCAN": 0.97, "HSE06": 1.01, "PBEsol": 0.9}, "initial-state_part_in_r²SCAN_eV": 0.83, "final-state_part_in_r²SCAN_eV": 0.14}], "in_r²SCAN": {"bader_charge_without_and_with_the_hole_e": [0.13, -0.58], "correction_for_the_hole's_images_already_included_eV": 2.26}}], "agreement_of_the_functionals": {"shifts_whose_sign_they_agree_on": 3, "shifts_whose_sign_they_disagree_on": 0, "their_mean_span": "0.19 eV, or 27% of the shifts' mean size"}, "clean_face's_top_atoms'_binding_energies_in_r²SCAN_eV": ["Si bonded to 3 Si, 0.0 Å deep: 103.74", "Si bonded to 4 Si, 1.5 Å deep: 104.27", "Si bonded to 3 Si, 0.7 Å deep: 104.46"], "structure": {"about": "In Å, with z along the outward normal. The atoms with lines are numbered, and the rest of the species and the slab's nearest atoms follow.", "cell_ang": [[10.872, 0.0, 0.0], [0.0, 10.872, 0.0], [0.0, 0.0, 22.0]], "atoms": ["O1 0.00 0.00 0.00", "C2 -0.91 1.13 0.19", "Si3 0.45 -0.53 -1.77", "H -1.12 1.21 1.26", "H -0.46 2.04 -0.21", "H -1.82 0.87 -0.35", "H 0.81 0.11 0.52", "Si -1.52 -1.39 -2.74", "Si 1.31 1.42 -2.78", "Si 2.11 -2.16 -1.25", "Si -3.38 3.31 -1.30", "Si -0.19 -2.60 -4.26", "Si 2.53 0.11 -4.29", "Si 1.18 -3.80 -2.72", "Si 3.73 -1.25 -2.75", "Si -4.27 1.62 -2.73", "Si -1.70 4.20 -2.74", "Si 2.95 2.35 -1.30"]}, "run_times": ["the ground state of a slab in VASP, in PBEsol and then r²SCAN, with its answer to a field (78 atoms): 358 s on 16 vCPUs (AMD EPYC).", "the ground state of a slab in VASP, in PBEsol and then r²SCAN and then HSE06 (78 atoms): 275 s on 16 vCPUs (Intel Xeon).", "a core hole of a slab in VASP, in PBEsol and then r²SCAN, 3 runs (78 atoms): 216 to 401 s each on 16 vCPUs (AMD EPYC, Intel Xeon).", "a core hole of a slab in VASP, in PBEsol and then r²SCAN and then HSE06, 3 runs (78 atoms): 257 to 295 s each on 16 vCPUs (AMD EPYC, Intel Xeon)."]}